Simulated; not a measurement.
{"material": "rutile TiO₂ with 2 Al for Ti and 1 O vacancy in 16 formula units, in the lowest arrangement found, as a (110) film clamped to the lattice of IrO₂", "wanted": "its permittivity, soft modes and gap, as a capacitor's dielectric", "series": ["rutile TiO₂ with 2 Al for Ti and 1 O vacancy in 16 formula units, in the lowest arrangement found, as a (110) film clamped to the lattice of an electrode: the electrode changes", "rutile TiO₂ with 2 Al for Ti and 1 O vacancy in 16 formula units, in the lowest arrangement found, as a (110) film strained towards the lattice of IrO₂: the share of the misfit changes", "rutile TiO₂ with 2 Al for Ti and 1 O vacancy in 16 formula units, in the lowest arrangement found, as a (hkl) film clamped to the lattice of IrO₂: the film's plane changes", "rutile TiO₂ with n times 2 Al for Ti and 1 O vacancy, in the lowest arrangement found, as a (110) film clamped to the lattice of IrO₂: the share changes"], "method": "Plane-wave PAW DFT in VASP 6.6.1 (a patched build, r10), at 0 K and without spin, in a neutral periodic cell, Ti₁₄Al₂O₃₁. It has a cutoff of 600 eV, mostly the GW potentials, a correction for Pulay stress, and 8 k-points, moved a quarter of a step off Γ. The learned potential PET-MAD relaxed all 44 distinct arrangements of the added and missing atoms, and the film keeps the stress-free cell's. It then searched for distortions from 33 shaken starts, and PBEsol relaxed its lowest 2 minima and went on from the lowest. The arrangements had two searches, of which the second and longer favoured symmetric ones, and replaced the first only if PBEsol put it 3 meV per formula unit lower. Each functional relaxed the atoms and the lattice itself, and went on downhill wherever a vibration at Γ was unstable, alone or with a strain, whose stiffness was taken from the learned potential. So only distortions with this cell's period were tried. The film is a bulk cell with no surfaces, which can stretch and shear out of its plane. Its strain is counted from the stress-free cell's lattice in the same functional, with the shear that its dopants' order gives it, and is positive in tension. The electrode gives only its lattice, which is relaxed in that functional without spin. The misfit is between the two crystals' lattices, each averaged to its ideal phase's symmetry. Force constants are by central differences: along all 138 directions in PBEsol, and along the soft and polar ones (23 in r²SCAN+rVV10 and 18 in the LDA) in the others, with PBEsol's between the rest. Optical permittivities and Born charges are by perturbation theory, which VASP doesn't have for meta-GGAs. So each permittivity that is labelled r²SCAN+rVV10 has that functional's structure and forces, but PBEsol's optical part and Born charges on that structure. For fields of 1 MV/cm, the atoms are relaxed at fixed strain under the field's forces on their zero-field Born charges, with the symmetry that the field leaves. Gaps are on a finer mesh through Γ. A hybrid's is for the r²SCAN+rVV10 structure, as PBEsol's gap there plus the hybrid's change from it on a coarse mesh. The dielectric-dependent hybrid is PBE0 with its share of exact exchange set to 1 over PBEsol's mean optical permittivity there.", "definitions": "Permittivities are relative and at fixed strain, for one domain with classical ions at 0 K, and have no part from moving walls, hopping defects or carriers. a, b and c are the conventional axes of the ideal rutile structure, as this cell deforms them. Where it shears them, values along a, b and c are along the three perpendicular directions that lie nearest to them. A mean is a third of the trace. A numerical range is for every force constant being 0.1 eV/Å² stiffer or softer, and a permittivity is given as over a value where a direction that carries a dipole is too flat to resolve. The permittivity between two fields is the change in electric displacement over the change in field, each applied to the relaxed cell. An axis's soft mode is the lowest transverse vibration that gives at least a tenth of the ions' permittivity along it, or else the one that gives most. Where several give about a tenth, a slight change in the forces can change which that is. Even with no strain, a film's plane can split equal vibrations, and so their share. A negative frequency is an imaginary one. A polar distortion is one that allows a polarisation which the ions on their ideal sites wouldn't, and may be only a dopant's off-centring. Shifts are from the nearest ideal sites, less the anions' mean shift. Their polarisation has no part from the electrons, and includes that of the atoms that move around a dopant or vacancy, which isn't ferroelectricity. Space groups hold within 0.012 Å, and coordinations are Hoppe's effective ones. A cell's framework is the bonds of the cations on Ti's sites, up to 1.3 times each one's mean length. The cell counts as its phase while it keeps most of the ideal framework's bonds, gains few others, and keeps roughly its shape, so it may be tilted, distorted, or rebuilt around a dopant.", "known_errors": ["Against measurements, where the first method is judged by marks that were set beforehand. In these checks alone, a cell with any polar distortion counts as having a 1/ε of 0, since none of the measured crystals is ferroelectric.", "1/ε of rutile, anatase, SnO₂ and GeO₂ at room temperature, in r²SCAN+rVV10, PBEsol and the LDA: 7 values are off by a mean 27%, 31% and 21%, or with signs −23%, −31% and −19% (mark 20%). That misses.", "1/ε of rutile, titanates and BaZrO₃ under 50 K, in r²SCAN+rVV10, PBEsol and the LDA: 6 values are off by a mean 32%, 49% and 31%, or with signs −27%, −49% and −2.7% (mark 20%). That misses.", "1/ε between undoped oxides or their axes, in r²SCAN+rVV10, PBEsol and the LDA: 20 changes are off by 23%, 24% and 26% of their mean size (mark 50%); the sign is right in 20, 20 and 20 of 20 (mark 80%). That passes. Scored again afterwards, with each polar cell's own permittivity: 20 changes are off by 24%, 26% and 26% of their mean size; the sign is right in 20, 19 and 20 of 20.", "1/ε with doping or alloying, in rutile, perovskites and MgO, where Al in rutile has only a sign, in r²SCAN+rVV10, PBEsol and the LDA: 7 changes are off by 132%, 122% and 136% of their mean size (mark 50%); the sign is right in 8, 5 and 7 of 10 (mark 80%). That misses. Scored again afterwards, with each polar cell's own permittivity: 7 changes are off by 62%, 72% and 63% of their mean size; the sign is right in 8, 6 and 7 of 10.", "Anatase's soft mode under strain, with no measurement on strained rutile, in r²SCAN+rVV10, PBEsol and the LDA: 3 changes are off by 113%, 121% and 62% of their mean size (mark 50%); the sign is right in 3, 3 and 3 of 3 (mark 100%). That misses.", "SrTiO₃'s permittivity between ±1 MV/cm at room temperature, from a fit that is probably extrapolated, and which of two directions in rutile a field lowers more, in r²SCAN+rVV10, PBEsol and the LDA: 1 value is off by 39%, 54% and 17%, or with signs 39%, 54% and 17% (mark 30%); the sign is right in 1, 1 and 1 of 1 (mark 100%). That misses.", "Undoped oxides' soft modes at room temperature, in r²SCAN+rVV10, PBEsol and the LDA: 11 values are off by a mean 17%, 27% and 15%, or with signs −14%, −27% and −9% (mark 15%). That misses.", "Lattice constants from rutile to RuO₂, IrO₂ and SnO₂, in r²SCAN+rVV10, PBEsol and the LDA: 6 changes are off by 10%, 17% and 16% of their mean size (mark 20%); the sign is right in 6, 6 and 6 of 6 (mark 100%). That passes.", "Undoped oxides' lattice constants at room temperature, in r²SCAN+rVV10, PBEsol and the LDA: 12 values are off by a mean 0.2%, 0.3% and 1.2%, or with signs −0.2%, −0.3% and −1.2% (mark 0.5%). That passes.", "Undoped oxides' optical permittivity, which for the first method is PBEsol's on its structure, in r²SCAN+rVV10, PBEsol and the LDA: 7 values are off by a mean 15%, 16% and 15%, or with signs 15%, 16% and 15% (mark 10%). That misses.", "Undoped oxides' gaps, mostly optical ones, in HSE06, the dielectric-dependent hybrid, r²SCAN+rVV10, PBEsol and the LDA: 18 values are off by a mean 8%, 6%, 29%, 42% and 40%, or with signs −2.6%, 3.0%, −29%, −42% and −40% (mark 10%); 11 changes are off by 38%, 20%, 38%, 48% and 43% of their mean size (mark 50%); the sign is right in 10, 11, 10, 9 and 10 of 11 (mark 80%). That passes.", "Undoped rutile TiO₂ is much too soft here. Its permittivity in r²SCAN+rVV10 is about 270 along a and 440 along c, against a measured 90 and 167 at room temperature, and 115 and 251 at 4 K (Samara and Peercy). So it probably turns polar too readily with strain or dopants. In PBEsol even the stress-free crystal distorts, by its vibration at (½, ½, ¼), which the real one doesn't.", "A ferroelectric cell's permittivity is that of one frozen domain. So a dopant or strain that makes it more polar can lower it here, and yet raise it at room temperature, by bringing the Curie point nearer. No such permittivity has a check against measurements.", "A finer k-mesh moved a soft mode's force constant by up to 0.1 eV/Å² in rutile, anatase and SrTiO₃, which is about 3% of a permittivity of 100, and 30% of one of 1,000. Equivalent axes can differ by as much. Four cases were repeated whole on finer meshes, which moved their gaps by under 1%.", "In the first 63 repeats in Quantum ESPRESSO, with other potentials, PBEsol's 1/ε differed by a median 3%. Soft crystals differed more: KTaO₃'s permittivity was about 330 here and 2,500 there, and BaO's 109 and 75.", "A doped cell is one arrangement, and not an average over them. So the arrangement, and the cell's shape, can decide the sign of a change, and of a trend with the share.", "The learned potential slightly favours polar forms. Of the first 135 cells that were searched again from another seed, two ended lower, by 1 and 4 meV per formula unit. "], "doubts": ["Some of these results are doubtful; see the notes after them."], "static_permittivity_normal_to_the_film": {"r²SCAN+rVV10": 49.9, "PBEsol": 49.1, "LDA": 47.8}, "static_permittivity_along_a_b_c": {"r²SCAN+rVV10": [64.9, 64.9, 104], "PBEsol": [61.7, 61.7, 67.9], "LDA": [66.7, 66.7, 71.8]}, "mean_static_permittivity": {"r²SCAN+rVV10": 77.9, "PBEsol": 63.8, "LDA": 68.4}, "principal_static_permittivities": {"r²SCAN+rVV10": [49.3, 79.9, 105], "PBEsol": [46.7, 70.3, 74.4], "LDA": [46.7, 73.0, 85.6]}, "optical_permittivity_along_a_b_c": {"PBEsol on the r²SCAN+rVV10 structure": [6.36, 6.36, 6.87], "PBEsol": [6.29, 6.29, 6.72], "LDA": [6.41, 6.41, 6.88]}, "normal to the film": {"static_permittivity's_numerical_range": {"r²SCAN+rVV10": [48.8, 51.1], "PBEsol": [48.0, 50.3], "LDA": [46.8, 48.9]}, "permittivity_between_fields_of_±1_MV_per_cm": {"r²SCAN+rVV10": 49.8, "PBEsol": 48.7, "LDA": 47.6}, "polarisation_gained_in_each_field_uC_per_cm2": {"r²SCAN+rVV10": [4.27, 4.38], "PBEsol": [4.18, 4.27], "LDA": [4.08, 4.16]}, "energy_stored_in_each_field_J_per_cm3": {"r²SCAN+rVV10": [2.11, 2.19], "PBEsol": [2.06, 2.12], "LDA": [2.02, 2.07]}}, "soft_mode_along_a_b_c_per_cm": {"r²SCAN+rVV10": [65, 65, 76], "PBEsol": [63, 63, 86], "LDA": [56, 56, 85]}, "its_share_of_the_ions'_permittivity": {"r²SCAN+rVV10": [0.16, 0.16, 0.61], "PBEsol": [0.14, 0.14, 0.18], "LDA": [0.18, 0.18, 0.1]}, "the_cell's_lowest_and_highest_optical_vibration_per_cm": {"PBEsol": [63, 868]}, "gap_eV": {"r²SCAN+rVV10": 2.51, "PBEsol": 2.18, "LDA": 2.12, "HSE06": 3.71, "dielectric-dependent hybrid": 3.53}, "dielectric-dependent_hybrid's_share_of_exact_exchange": 0.153, "space_group": {"r²SCAN+rVV10": "Cm, with a polar distortion", "PBEsol": "Cm, with a polar distortion", "LDA": "Cm, with a polar distortion"}, "a_b_c_A": {"r²SCAN+rVV10": [4.466, 4.466, 3.161], "PBEsol": [4.471, 4.471, 3.155], "LDA": [4.428, 4.428, 3.14]}, "angles_deg": {"r²SCAN+rVV10": [90.0, 90.0, 89.1], "PBEsol": [90.0, 90.0, 88.9], "LDA": [90.0, 90.0, 89.2]}, "volume_per_formula_unit_A3": {"r²SCAN+rVV10": 31.52, "PBEsol": 31.52, "LDA": 30.78}, "mean_polar_shift_of_Ti_along_a_b_c_A": {"r²SCAN+rVV10": [0.045, 0.045, 0.144], "PBEsol": [0.046, 0.046, 0.166], "LDA": [0.044, 0.044, 0.15]}, "polarisation_of_the_ions'_shifts_by_formal_charges_uC_per_cm2": {"r²SCAN+rVV10": 27.7, "PBEsol": 31.6, "LDA": 29.5}, "as_a_film": {"normal_along_a_b_c": [0.71, 0.71, 0.0], "electrode's_a_c_A": {"r²SCAN+rVV10": [4.474, 3.161], "PBEsol": [4.472, 3.154], "LDA": [4.44, 3.14]}, "strain_of_a_c_that_sets_the_plane_percent": {"r²SCAN+rVV10": [-2.07, 7.48], "PBEsol": [-2.35, 7.56], "LDA": [-2.13, 7.81]}, "mean_stress_in_the_plane_GPa": {"r²SCAN+rVV10": 9.3, "PBEsol": 7.9, "LDA": 9.7}, "energy_over_the_stress-free_cell_meV_per_formula_unit": {"r²SCAN+rVV10": 149.4, "PBEsol": 138.2, "LDA": 157.9}}, "what_explains_them_in_r²SCAN+rVV10": {"by_element": {"Al": {"mean_bond_A": 1.923, "shortest_bond_A": 1.869, "coordination": 5.9, "largest_shift_A": 0.08, "mean_PBEsol_born_charge_along_a_b_c_e": [4.03, 4.03, 3.55]}, "Ti": {"mean_bond_A": 1.93, "shortest_bond_A": 1.751, "coordination": 5.0, "largest_shift_A": 0.48, "mean_PBEsol_born_charge_along_a_b_c_e": [5.56, 5.56, 6.09]}, "O": {"largest_shift_A": 0.21, "mean_PBEsol_born_charge_along_a_b_c_e": [-2.77, -2.77, -2.98]}}, "framework's_bonds": {"ideal": 93, "lost": 0, "new": 0}, "cations_on_the_sites_beside_each_anion_vacancy": ["Ti Ti Ti"], "valence_edge": {"over_the_mean_potential_at_the_oxygen_cores_eV": 122.67, "elements'_shares": {"O": 0.99}}, "conduction_edge": {"over_the_mean_potential_at_the_oxygen_cores_eV": 125.19, "elements'_shares": {"Ti": 0.93, "O": 0.06}}}, "changes": {"from": "rutile TiO₂ with 2 Al for Ti and 1 O vacancy in 16 formula units, in the lowest arrangement found, as a (110) film at 0% biaxial strain", "1000 over the static permittivity normal to the film": {"r²SCAN+rVV10": 12.2, "PBEsol": 14.1, "LDA": 11.1, "methods_agree_on_the_sign": "yes"}, "1000 over the mean static permittivity": {"r²SCAN+rVV10": 10.1, "PBEsol": 9.9, "LDA": 9.6, "methods_agree_on_the_sign": "yes"}, "the permittivity between fields of ±1 MV/cm normal to the film": {"r²SCAN+rVV10": -52.2, "PBEsol": -77.3, "LDA": -40.5, "methods_agree_on_the_sign": "yes"}, "the gap, in eV": {"r²SCAN+rVV10": 0.2, "PBEsol": 0.17, "LDA": 0.19, "HSE06": 0.2, "dielectric-dependent hybrid": 0.23, "methods_agree_on_the_sign": "yes"}}, "second_code": {"method": "PBEsol in Quantum ESPRESSO 7.5, with PseudoDojo's norm-conserving potentials at 100 Ry, on VASP's PBEsol structure and k-points. It has its own optical permittivity, Born charges and forces, with the ions free only along VASP's responses to fields. A negative inverse means that this structure is unstable there.", "1000_over_each_principal_static_permittivity": {"VASP": [13.4, 14.2, 21.4], "Quantum ESPRESSO": [14.0, 14.4, 21.9]}, "mean_optical_permittivity": {"VASP": 6.43, "Quantum ESPRESSO": 6.35}, "its_pressure_less_VASP's_GPa": -0.5}, "r²SCAN+rVV10_structure": {"cell_A": [[4.5, 4.5, 6.321], [4.5, 4.5, -6.322], [-4.431, 4.431, -6.322]], "fractional_positions": {"Al": "0.1211 0.3687 0.0000; 0.3626 0.1262 0.0000", "Ti": "0.0081 0.0024 0.0000; 0.1333 0.8633 0.4925; 0.0164 0.4776 0.5103; 0.3831 0.6108 0.4965; 0.2598 0.2334 0.4960; 0.6409 0.3558 0.5075; 0.5061 0.9879 0.4897; 0.8867 0.1073 0.5035; 0.2748 0.7554 0.0000; 0.6332 0.9286 0.0000; 0.4771 0.4768 0.0000; 0.9199 0.6402 0.0000; 0.7594 0.2712 0.0000; 0.7638 0.7294 0.5040", "O": "0.0931 0.0978 0.5004; 0.2190 0.2763 0.7019; 0.4682 0.0216 0.7067; 0.0130 0.4778 0.2936; 0.1144 0.5933 0.0000; 0.2716 0.2236 0.3002; 0.1444 0.1522 0.0000; 0.3365 0.3425 0.0000; 0.5851 0.1217 0.0000; 0.0211 0.9683 0.8066; 0.2901 0.7253 0.8074; 0.1466 0.6516 0.5009; 0.3380 0.8536 0.4895; 0.5263 0.4875 0.8060; 0.2146 0.7749 0.1934; 0.3944 0.4020 0.4991; 0.5926 0.5982 0.4996; 0.7671 0.2230 0.8069; 0.4827 0.5327 0.1926; 0.6457 0.1525 0.4991; 0.8485 0.3431 0.5105; 0.7203 0.2935 0.1940; 0.9602 0.0299 0.1931; 0.7194 0.7715 0.7064; 0.9714 0.5238 0.6998; 0.5171 0.9782 0.2981; 0.3976 0.9159 0.0000; 0.7615 0.7283 0.2933; 0.8353 0.8442 0.0000; 0.9098 0.4066 0.0000; 0.8954 0.9010 0.5009"}}, "notes_on_the_results": {"doubts": ["The dopants have one of several orientations to the film, the same at every strain. In the stress-free cell, PBEsol's permittivity is 160 normal to this plane, and 71.0 to 160 over the planes that are equivalent without dopants or distortions.", "In r²SCAN+rVV10, PBEsol and the LDA the cell is polar, so its permittivity may be a frozen ferroelectric's, and far from that at room temperature."]}, "run_times": ["a search with the learned potential PET-MAD, 3 runs (12 to 47 atoms): 35 to 302 s each on 16 vCPUs (AMD EPYC).", "a search with the learned potential PET-MAD (47 atoms): 489 s on 32 vCPUs (AMD EPYC).", "PBEsol permittivity and Born charges by perturbation theory in Quantum ESPRESSO (47 atoms): 4,639 s on 32 vCPUs (AMD EPYC).", "PBEsol forces on displaced atoms in Quantum ESPRESSO, 3 runs (47 atoms): 814 to 2,385 s each on 32 vCPUs (AMD EPYC, Intel Xeon)."]}